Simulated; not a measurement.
{"material": "amorphous SiO₂/largely crystalline HfO₂ with an oxide layer of 50% B and 50% Dy", "family": "dipole layers between amorphous silica and largely crystalline hafnia", "design": {"dopant": "B", "codopant": "Dy", "share": 50}, "added_cations_1e14_per_cm2": {"B": 3.63, "Dy": 3.63}, "method": "Learned potentials made this structure. NEP89 quenched the two films, and PET-MAD relaxed them, and then, with every mass set to 25 u, melted the middle of the stack at 5000 K, held it at 3200 K for 4.5 ps, cooled it to 1400 K in 9 ps and then to 100 K, and relaxed it. r²SCAN in our DFT code at 500 eV (PAW, Γ point, dipole correction) then relaxed it for up to 12 steps, towards 0.12 eV/Å. Atoms tagged 0 stayed where the potentials put them, and those tagged 2 moved as one body. The undoped stacks' and crystalline oxides' values were calculated beforehand in our DFT code, with the same PAW files. A threshold shift is the vacuum step of a blank, which is the same stack with a layer of HfO₂, less this stack's. The learned potential is poor for open 4f shells, so it melted Y in place of Dy, and only the DFT relaxation tells the two apart. There Dy is trivalent, with its 4f electrons held in the core, so their levels are left out of the gap.", "check_against_measurements": "This method missed its check: for six elements, differences between mean shifts were 0.32 V off, where 0.25 was allowed and predicting no change gives 0.44. That supports a large change's direction, and not its size. The other quantities are unchecked. No measured shift was compared for B. Measured with Dy alone, in other stacks: about −0.25 V from a 1 nm cap, of which an unknown share reached the interface (Van Elshocht et al., Journal of Vacuum Science and Technology B 27, 209, 2009).", "limits": "There is no silicon channel, gate metal or fixed charge, and the layer was put at the interface by hand. The potentials have no explicit long-range electrostatics. PET-MAD's energies favour large dipoles more than r²SCAN's do, so it probably exaggerates differences between layers. The slab's free faces can set its gap. The melt's height is fixed by an assumed volume for each oxide, which the added thickness mostly repeats.", "note": "This is one small glass. Its step scatters from glass to glass by 0.6 to 1.2 V, depending on the layer, so only the mean of many is a prediction. A state's shares are as our DFT code divides it among the atoms, and another division would give other shares.", "caution": "Some of these results are doubtful; see the notes after them.", "zero_of_the_shifts": "The blank only adds HfO₂ to HfO₂, which should shift nothing, yet its vacuum step lies 0.26 ± 0.05 V from that of the stack with no layer, for an unknown cause. So the zero of these shifts is unsure by about that much, and those from the blank were mostly more negative than the measured ones.", "threshold_shift_of_all_cells_V": {"mean": -0.361, "standard_error": 0.077, "cells": 128, "mean_from_the_stack_with_no_layer": -0.097}, "r2SCAN": {"vacuum_step_hafnia_less_silica_eV": -1.28, "slab_gap_eV": 4.395, "highest_filled_state_shares": {"O": 0.95, "Si": 0.0, "Hf": 0.04, "B": 0.01, "Dy": 0.01}, "lowest_empty_state_shares": {"O": 0.48, "Si": 0.02, "Hf": 0.39, "B": 0.01, "Dy": 0.09}, "threshold_shift_V": -0.148, "largest_force_left_eV_per_angstrom": 0.209, "dopants": {"B": {"effective_coordination_number": 2.95, "oxygen_bond_angstrom": 1.37, "share_of_its_oxygens_on_Si": 0.18, "share_of_its_oxygens_on_Hf": 0.73}, "Dy": {"effective_coordination_number": 5.27, "oxygen_bond_angstrom": 2.256, "share_of_its_oxygens_on_Si": 0.44, "share_of_its_oxygens_on_Hf": 0.56}}, "Si_O_Si_bridges": 43, "oxygens_on_one_Si": 10, "O_O_bonds": 0}, "structure_from_the_learned_potentials": {"cell_angstrom": [10.5, 10.5, 29.0], "elements": "O Si Si Si O O O Si O O O Si Si O Si O Si Si Si O Si O O Si O O O Si Si O O O O O Si O O Si O O Si O O O O Si O O Si O O O O Si O Si O O O Si Si O O Si O O O O O O O O O O O O O O O Hf O O O Hf O O O Hf O O Hf O Hf O O O O Hf O O O Hf O O Hf O O Hf Hf Hf O O O Hf O Hf O O O O O Hf Hf Hf Hf O O O Hf Hf O O Hf O O O Hf Hf Hf O Hf O O O O O O B B O Dy Dy O Dy O O B O O O Dy B O O", "tags": "00111100000110111001000110100110001110100111110011010100111110001101111012212111111212121221211121122221122121122121221212122111122212221121222111111111111111111111", "positions_angstrom": [[3.377, 3.662, 5.971], [4.443, 4.417, 6.954], [7.15, 6.569, 9.154], [2.717, 0.832, 13.716], [7.318, 7.459, 12.494], [1.215, 6.933, 12.53], [4.053, 10.207, 8.419], [3.452, 9.07, 7.416], [10.32, 10.194, 5.784], [0.429, 7.787, 7.067], [9.6, 4.135, 7.282], [3.386, 9.081, 11.961], [4.775, 0.278, 9.724], [0.727, 4.237, 5.327], [6.971, 9.295, 15.775], [4.059, 1.692, 9.832], [0.735, 7.962, 11.399], [1.226, 7.245, 8.416], [0.24, 4.218, 8.401], [7.273, 1.831, 17.86], [5.361, 7.169, 6.899], [0.87, 9.965, 8.239], [9.397, 2.346, 5.293], [8.188, 8.271, 11.453], [0.782, 1.331, 10.054], [4.699, 8.564, 6.512], [8.359, 1.816, 10.675], [9.644, 3.925, 5.695], [10.428, 0.563, 8.914], [1.908, 9.126, 11.31], [9.061, 10.318, 9.351], [4.219, 6.012, 6.832], [7.773, 5.666, 7.926], [6.551, 6.678, 5.907], [1.398, 2.31, 11.208], [5.825, 2.675, 15.469], [9.917, 3.85, 9.738], [0.819, 9.331, 6.739], [4.15, 1.49, 14.14], [2.749, 7.837, 8.254], [1.814, 3.294, 6.173], [8.118, 7.599, 9.933], [2.22, 1.5, 12.339], [3.029, 9.743, 13.486], [6.097, 4.897, 13.021], [6.448, 4.543, 11.479], [6.019, 4.172, 6.562], [0.948, 5.666, 8.512], [7.815, 0.356, 10.237], [6.373, 0.472, 9.498], [9.992, 1.498, 7.661], [9.758, 8.48, 11.854], [1.41, 1.772, 5.763], [3.958, 3.274, 9.942], [2.364, 9.515, 6.288], [7.235, 5.285, 6.417], [3.96, 7.686, 12.457], [2.435, 3.438, 10.596], [0.581, 7.628, 9.835], [9.204, 3.146, 11.014], [5.34, 1.156, 15.248], [4.112, 3.984, 8.479], [5.928, 7.349, 8.427], [10.37, 1.303, 6.079], [6.524, 5.629, 10.306], [0.034, 2.891, 11.946], [1.483, 3.366, 7.771], [7.597, 9.805, 11.424], [4.436, 9.932, 11.074], [8.016, 4.016, 11.711], [5.187, 3.638, 10.959], [8.346, 4.826, 5.3], [10.239, 2.098, 17.86], [3.377, 5.52, 21.889], [10.376, 0.268, 21.886], [8.678, 1.564, 20.023], [6.876, 8.047, 21.699], [3.742, 5.267, 17.473], [8.36, 5.038, 16.524], [1.952, 5.962, 18.178], [5.36, 6.527, 20.027], [1.557, 1.8, 20.12], [3.359, 0.393, 18.56], [10.377, 4.045, 23.275], [9.819, 0.157, 16.338], [8.625, 2.752, 23.646], [5.81, 5.371, 15.702], [1.627, 1.382, 22.169], [1.459, 3.709, 15.952], [5.126, 8.004, 23.654], [3.377, 4.044, 23.272], [10.352, 5.415, 17.997], [5.128, 1.381, 22.169], [6.764, 7.08, 17.915], [1.423, 6.921, 19.881], [4.353, 4.361, 19.857], [3.375, 2.793, 21.685], [8.679, 0.531, 18.168], [6.413, 4.654, 18.883], [1.63, 5.192, 23.706], [3.377, 0.266, 21.883], [8.627, 6.638, 22.186], [1.626, 2.752, 23.64], [8.706, 4.044, 19.63], [10.34, 5.128, 15.955], [8.627, 10.448, 23.703], [10.378, 5.522, 21.893], [6.906, 8.321, 19.532], [10.376, 9.301, 23.281], [0.3, 2.064, 15.886], [10.375, 8.741, 17.604], [5.127, 2.75, 23.641], [10.369, 2.797, 21.688], [8.249, 5.59, 18.434], [5.127, 5.191, 23.704], [10.435, 8.408, 19.647], [10.368, 8.048, 21.7], [8.624, 8.005, 23.661], [8.612, 9.496, 19.566], [6.875, 2.795, 21.686], [4.575, 0.418, 16.489], [8.626, 1.385, 22.171], [6.957, 2.742, 19.576], [5.129, 6.633, 22.182], [6.878, 4.044, 23.274], [5.28, 9.324, 19.737], [5.194, 1.805, 20.046], [1.783, 4.101, 19.108], [3.318, 9.046, 19.561], [3.377, 9.3, 23.278], [6.879, 5.52, 21.891], [1.628, 10.447, 23.7], [0.061, 3.12, 19.573], [5.126, 10.447, 23.701], [1.624, 8.005, 23.653], [8.629, 5.193, 23.707], [4.94, 6.827, 16.834], [3.333, 2.654, 19.554], [6.877, 9.299, 23.28], [3.365, 7.744, 18.041], [1.627, 6.634, 22.183], [6.878, 0.267, 21.886], [3.374, 8.045, 21.698], [8.654, 6.939, 19.942], [0.022, 8.656, 15.212], [8.173, 8.447, 15.051], [3.767, 6.545, 15.058], [10.272, 9.36, 16.415], [3.887, 1.032, 17.494], [9.61, 6.538, 14.649], [2.023, 7.553, 14.385], [3.884, 4.014, 15.806], [6.566, 0.148, 14.9], [5.595, 6.976, 13.659], [7.358, 9.658, 17.296], [1.385, 6.418, 16.245], [9.383, 7.836, 14.912], [1.647, 0.989, 14.888], [1.417, 9.591, 19.893], [3.706, 2.414, 17.465], [7.332, 4.089, 14.854], [5.326, 5.218, 19.589], [5.688, 8.309, 15.588], [9.515, 3.278, 15.043]]}, "structure_after_r2SCAN": {"cell_angstrom": [10.5, 10.5, 29.0], "elements": "O Si Si Si O O O Si O O O Si Si O Si O Si Si Si O Si O O Si O O O Si Si O O O O O Si O O Si O O Si O O O O Si O O Si O O O O Si O Si O O O Si Si O O Si O O O O O O O O O O O O O O O Hf O O O Hf O O O Hf O O Hf O Hf O O O O Hf O O O Hf O O Hf O O Hf Hf Hf O O O Hf O Hf O O O O O Hf Hf Hf Hf O O O Hf Hf O O Hf O O O Hf Hf Hf O Hf O O O O O O B B O Dy Dy O Dy O O B O O O Dy B O O", "tags": "00111100000110111001000110100110001110100111110011010100111110001101111012212111111212121221211121122221122121122121221212122111122212221121222111111111111111111111", "positions_angstrom": [[3.377, 3.662, 5.971], [4.443, 4.417, 6.954], [7.168, 6.59, 9.141], [2.862, 1.032, 13.614], [7.499, 7.475, 12.514], [1.309, 7.019, 12.457], [4.053, 10.207, 8.419], [3.452, 9.07, 7.416], [10.32, 10.194, 5.784], [0.429, 7.787, 7.067], [9.6, 4.135, 7.282], [3.411, 9.226, 11.905], [4.791, 0.351, 9.678], [0.727, 4.237, 5.327], [7.136, 9.736, 15.632], [4.055, 1.75, 9.797], [0.792, 8.044, 11.352], [1.226, 7.245, 8.416], [0.24, 4.218, 8.401], [7.356, 2.529, 17.561], [5.361, 7.169, 6.899], [0.87, 9.965, 8.239], [9.397, 2.346, 5.293], [8.268, 8.317, 11.421], [0.767, 1.374, 10.03], [4.699, 8.564, 6.512], [8.333, 1.845, 10.714], [9.644, 3.925, 5.695], [10.428, 0.563, 8.914], [1.948, 9.224, 11.229], [9.056, 10.349, 9.362], [4.219, 6.012, 6.832], [7.773, 5.666, 7.926], [6.551, 6.678, 5.907], [1.368, 2.379, 11.16], [5.82, 3.097, 15.152], [9.88, 3.874, 9.731], [0.819, 9.331, 6.739], [4.38, 1.57, 13.762], [2.749, 7.837, 8.254], [1.814, 3.294, 6.173], [8.147, 7.621, 9.912], [2.232, 1.58, 12.247], [3.023, 9.91, 13.424], [6.064, 5.102, 12.988], [6.407, 4.618, 11.488], [6.019, 4.172, 6.562], [0.948, 5.666, 8.512], [7.806, 0.394, 10.233], [6.388, 0.535, 9.456], [9.992, 1.498, 7.661], [9.829, 8.61, 11.79], [1.41, 1.772, 5.763], [3.935, 3.325, 9.947], [2.364, 9.515, 6.288], [7.235, 5.285, 6.417], [3.994, 7.846, 12.418], [2.396, 3.512, 10.549], [0.581, 7.659, 9.814], [9.165, 3.19, 11.022], [5.47, 1.535, 14.983], [4.112, 3.984, 8.479], [5.928, 7.349, 8.427], [10.37, 1.303, 6.079], [6.534, 5.659, 10.287], [0.013, 2.939, 11.93], [1.483, 3.366, 7.771], [7.584, 9.816, 11.398], [4.493, 10.052, 11.057], [7.971, 4.051, 11.744], [5.132, 3.716, 10.992], [8.346, 4.826, 5.3], [10.363, 2.707, 17.639], [3.479, 6.084, 21.61], [10.478, 0.833, 21.606], [8.662, 2.168, 19.758], [6.978, 8.611, 21.419], [3.955, 5.723, 17.423], [8.539, 5.605, 16.301], [2.147, 6.486, 18.027], [5.411, 7.019, 19.702], [1.648, 2.376, 19.824], [3.455, 0.905, 18.306], [10.479, 4.61, 22.995], [9.984, 0.692, 16.178], [8.727, 3.316, 23.367], [5.988, 5.83, 15.571], [1.728, 1.947, 21.889], [1.648, 4.2, 15.733], [5.228, 8.569, 23.375], [3.479, 4.609, 22.992], [10.546, 5.729, 17.872], [5.23, 1.946, 21.889], [6.999, 7.69, 17.688], [1.547, 7.504, 19.656], [4.91, 4.634, 19.736], [3.477, 3.358, 21.406], [8.748, 1.235, 17.94], [6.577, 5.308, 18.428], [1.732, 5.756, 23.426], [3.478, 0.831, 21.603], [8.728, 7.202, 21.906], [1.728, 3.316, 23.36], [8.77, 4.631, 19.442], [10.486, 5.579, 15.779], [8.729, 11.013, 23.423], [10.479, 6.086, 21.614], [7.13, 8.984, 19.238], [10.478, 9.866, 23.002], [0.509, 2.545, 15.7], [10.571, 9.223, 17.368], [5.229, 3.315, 23.361], [10.471, 3.362, 21.408], [8.444, 6.164, 18.22], [5.229, 5.755, 23.425], [10.589, 9.047, 19.409], [10.47, 8.613, 21.42], [8.726, 8.57, 23.381], [8.813, 10.15, 19.326], [6.977, 3.359, 21.407], [4.693, 0.884, 16.261], [8.728, 1.949, 21.892], [6.914, 3.398, 19.316], [5.231, 7.198, 21.903], [6.98, 4.608, 22.994], [5.414, 9.83, 19.464], [5.298, 2.196, 19.787], [2.051, 4.683, 19.024], [3.462, 9.568, 19.322], [3.479, 9.864, 22.998], [6.981, 6.084, 21.611], [1.73, 11.012, 23.42], [0.194, 3.795, 19.317], [5.228, 11.011, 23.421], [1.726, 8.57, 23.373], [8.73, 5.757, 23.427], [5.152, 7.288, 16.776], [3.463, 3.124, 19.315], [6.979, 9.864, 23.001], [3.512, 8.244, 17.816], [1.729, 7.199, 21.903], [6.98, 0.831, 21.606], [3.476, 8.609, 21.418], [8.798, 7.553, 19.689], [0.233, 9.238, 14.995], [8.389, 8.921, 14.968], [3.874, 6.888, 15.014], [10.459, 9.904, 16.217], [4.017, 1.532, 17.251], [9.92, 7.082, 14.516], [2.108, 7.848, 14.261], [4.018, 4.559, 15.634], [6.766, 0.58, 14.735], [5.682, 7.229, 13.607], [7.463, 10.217, 17.15], [1.502, 6.881, 16.163], [9.62, 8.368, 14.768], [1.932, 1.414, 14.853], [1.585, 10.178, 19.694], [3.863, 2.917, 17.235], [7.454, 4.453, 14.756], [5.545, 5.728, 19.297], [5.863, 8.726, 15.429], [9.672, 3.731, 14.896]]}, "notes_on_the_results": {"known_limit": "Where our DFT code holds a lanthanide's 4f shell in the core, it uses pslibrary's PAW files with an added f projector. That projector was set by agreement with VASP, so a repeat in VASP isn't wholly independent. "}, "run_times": ["melt and quench of 2 cells with the learned potential PET-MAD, 64 runs (164 atoms): 2,063 to 5,415 s each on 4 vCPUs (AMD EPYC, Intel Xeon).", "r²SCAN relaxation in our DFT code, 128 runs (164 atoms): 121 to 945 s each on 16 vCPUs (AMD EPYC, Intel Xeon).", "HSE06 single point in our DFT code, 4 runs (164 atoms): 488 to 1,310 s each on 16 vCPUs (AMD EPYC, Intel Xeon)."]}